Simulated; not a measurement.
{"material": "amorphous SiO₂/largely crystalline HfO₂ with an oxide layer of 75% Ga and 25% Mo", "family": "dipole layers between amorphous silica and largely crystalline hafnia", "design": {"dopant": "Mo", "codopant": "Ga", "share": 75}, "added_cations_1e14_per_cm2": {"Ga": 5.44, "Mo": 1.81}, "method": "Learned potentials made this structure. NEP89 quenched the two films, and PET-MAD relaxed them, and then, with every mass set to 25 u, melted the middle of the stack at 5000 K, held it at 3200 K for 4.5 ps, cooled it to 1400 K in 9 ps and then to 100 K, and relaxed it. r²SCAN at 500 eV (PAW, Γ point, dipole correction) then relaxed it for up to 12 steps, towards 0.12 eV/Å. Atoms tagged 0 stayed where the potentials put them, and those tagged 2 moved as one body. The undoped stacks' and crystalline oxides' values were calculated beforehand in the DFT code, with the same PAW files. A threshold shift is the vacuum step of a blank, which is the same stack with a layer of HfO₂, less this stack's.", "check_against_measurements": "This method missed its check: for six elements, differences between mean shifts were 0.32 V off, where 0.25 was allowed and predicting no change gives 0.44. That supports a large change's direction, and not its size. The other quantities are unchecked. No measured shift was compared for Ga. No measured shift was compared for Mo.", "limits": "There is no silicon channel, gate metal or fixed charge, and the layer was put at the interface by hand. The potentials have no explicit long-range electrostatics. PET-MAD's energies favour large dipoles more than r²SCAN's do, so it probably exaggerates differences between layers. The slab's free faces can set its gap. The melt's height is fixed by an assumed volume for each oxide, which the added thickness mostly repeats.", "note": "This is one small glass. Its step scatters from glass to glass by 0.6 to 1.2 V, depending on the layer, so only the mean of many is a prediction. A state's shares are as the DFT code divides it among the atoms, and another division would give other shares.", "zero_of_the_shifts": "The blank only adds HfO₂ to HfO₂, which should shift nothing, yet its vacuum step lies 0.26 ± 0.05 V from that of the stack with no layer, for an unknown cause. So the zero of these shifts is unsure by about that much, and those from the blank were mostly more negative than the measured ones.", "threshold_shift_of_all_cells_V": {"mean": 0.204, "standard_error": 0.068, "cells": 126, "mean_from_the_stack_with_no_layer": 0.467}, "r2SCAN": {"vacuum_step_hafnia_less_silica_eV": -1.294, "slab_gap_eV": 2.215, "highest_filled_state_shares": {"Si": 0.0, "O": 0.95, "Hf": 0.05, "Ga": 0.0, "Mo": 0.0}, "lowest_empty_state_shares": {"Si": 0.01, "O": 0.4, "Hf": 0.03, "Ga": 0.0, "Mo": 0.56}, "threshold_shift_V": -0.079, "largest_force_left_eV_per_angstrom": 0.094, "dopants": {"Ga": {"effective_coordination_number": 4.24, "oxygen_bond_angstrom": 1.884, "share_of_its_oxygens_on_Si": 0.55, "share_of_its_oxygens_on_Hf": 0.5}, "Mo": {"effective_coordination_number": 3.59, "oxygen_bond_angstrom": 1.767, "share_of_its_oxygens_on_Si": 0.14, "share_of_its_oxygens_on_Hf": 0.43}}, "Si_O_Si_bridges": 40, "oxygens_on_one_Si": 16, "O_O_bonds": 0}, "structure_from_the_learned_potentials": {"cell_angstrom": [10.5, 10.5, 29.0], "elements": "Si Si Si O Si O Si O O O O Si Si Si Si O O Si O Si Si O O Si O Si O O Si O O Si O Si O Si Si O Si Si Si O O O O O O O O Si O O O O Si O O O O O O O O O O O O O O O O O O Hf Hf O O O O O O O O O Hf O O O O O O O O Hf O O O Hf O Hf O O Hf O Hf Hf Hf O O O Hf O O Hf Hf O O Hf O O Hf Hf O O O Hf Hf O O Hf Hf O Hf O O O O Hf Hf O O Hf O O O O Ga O O Mo O Mo Ga O Ga O O O Ga O Ga O O O Ga O O", "tags": "10111100011101110101110110100110100001000111000001010100100100000101011121111211211122212221211122121122112222222211222211212111121121211212122111111111111111111111111", "positions_angstrom": [[3.403, 9.125, 12.37], [4.583, 10.281, 6.181], [4.284, 7.083, 10.578], [0.759, 1.293, 11.13], [8.758, 10.281, 13.772], [8.268, 3.886, 10.168], [7.96, 3.932, 8.567], [3.571, 0.845, 5.423], [2.392, 4.998, 7.685], [8.667, 1.288, 14.435], [5.646, 6.943, 9.697], [6.062, 8.589, 14.053], [2.43, 1.911, 5.94], [2.339, 1.182, 11.138], [4.611, 2.85, 10.597], [2.932, 0.562, 9.782], [4.439, 0.126, 7.784], [9.236, 2.747, 13.898], [9.932, 1.533, 7.44], [8.57, 5.186, 11.092], [9.662, 1.211, 11.331], [3.814, 8.626, 10.892], [4.771, 2.489, 8.962], [3.064, 5.292, 16.911], [5.279, 4.248, 10.774], [3.667, 1.329, 8.586], [3.067, 6.383, 9.808], [2.744, 3.464, 5.512], [8.448, 7.494, 6.738], [7.307, 9.541, 13.698], [2.854, 0.164, 12.312], [3.612, 7.319, 6.468], [2.01, 8.454, 16.105], [7.721, 10.218, 6.0], [0.664, 5.128, 5.82], [2.115, 6.365, 8.517], [6.062, 6.389, 8.207], [9.292, 2.508, 12.268], [2.249, 4.91, 6.06], [8.604, 1.15, 8.293], [9.87, 1.815, 5.836], [3.039, 2.676, 11.115], [10.33, 8.021, 10.799], [8.526, 6.388, 9.982], [9.361, 3.34, 5.498], [0.924, 1.578, 5.371], [7.606, 2.42, 8.108], [9.434, 7.773, 8.016], [8.337, 8.736, 5.698], [9.858, 7.196, 9.472], [4.711, 6.505, 7.347], [0.253, 3.062, 14.554], [7.852, 10.403, 7.612], [9.272, 10.425, 12.244], [9.651, 4.77, 6.242], [9.295, 4.494, 7.815], [0.624, 6.265, 9.088], [6.132, 10.405, 5.654], [3.072, 6.178, 5.412], [7.444, 5.372, 12.273], [4.128, 8.732, 5.882], [7.008, 7.414, 7.432], [8.808, 6.131, 5.908], [6.715, 4.896, 8.196], [2.352, 7.602, 7.478], [9.804, 9.396, 14.618], [8.712, 0.802, 5.256], [2.245, 8.182, 13.09], [2.51, 1.845, 7.567], [8.968, 1.014, 9.879], [4.459, 6.486, 12.07], [10.03, 5.326, 11.799], [8.708, 1.666, 23.67], [3.708, 3.509, 19.499], [8.441, 9.735, 18.932], [4.23, 9.947, 17.525], [2.745, 1.09, 19.357], [8.678, 3.417, 21.716], [1.158, 0.519, 15.699], [5.335, 3.907, 13.745], [1.024, 8.652, 23.744], [4.094, 4.351, 17.681], [6.854, 5.054, 18.892], [10.126, 5.496, 19.604], [4.833, 5.154, 22.2], [8.712, 8.658, 23.68], [8.676, 10.406, 21.724], [3.789, 6.266, 15.664], [5.953, 3.408, 21.904], [3.463, 1.659, 23.682], [8.681, 6.916, 21.714], [2.197, 8.766, 19.076], [0.708, 6.911, 21.914], [0.065, 3.383, 19.122], [10.434, 10.402, 18.12], [4.662, 5.156, 20.143], [3.464, 8.65, 23.67], [7.422, 6.908, 23.296], [10.23, 8.771, 20.096], [10.088, 5.162, 22.201], [5.149, 1.914, 19.918], [8.194, 9.835, 16.938], [7.417, 3.412, 23.296], [3.429, 6.888, 21.722], [5.888, 6.78, 19.519], [0.757, 7.155, 19.192], [10.088, 8.657, 22.213], [3.423, 10.411, 21.725], [3.424, 3.399, 21.716], [3.462, 5.145, 23.676], [10.089, 1.66, 22.208], [1.022, 1.66, 23.738], [1.019, 5.16, 23.734], [7.42, 10.41, 23.304], [4.473, 10.426, 19.466], [2.064, 4.333, 16.037], [0.701, 3.41, 21.918], [2.173, 10.406, 23.314], [6.273, 8.655, 23.728], [0.702, 10.407, 21.93], [7.103, 2.711, 18.885], [1.144, 0.004, 19.717], [6.268, 5.159, 23.725], [3.248, 1.914, 16.743], [8.709, 5.166, 23.667], [0.088, 7.045, 12.569], [0.069, 9.325, 16.422], [5.55, 1.157, 14.776], [6.395, 10.089, 18.743], [2.172, 6.902, 23.307], [6.231, 0.01, 16.802], [8.771, 3.673, 18.254], [4.832, 1.659, 22.206], [4.863, 8.552, 20.136], [6.27, 1.665, 23.729], [1.883, 4.071, 19.346], [6.387, 1.938, 17.277], [4.84, 8.654, 22.203], [8.515, 5.788, 17.913], [5.948, 10.409, 21.92], [5.756, 8.753, 15.66], [2.172, 3.406, 23.305], [5.954, 6.904, 21.905], [7.669, 7.576, 18.922], [5.248, 1.863, 11.862], [10.152, 7.703, 17.677], [3.27, 8.277, 17.587], [4.726, 9.11, 13.312], [0.686, 2.532, 17.373], [1.762, 2.15, 15.996], [4.895, 7.214, 17.791], [4.758, 2.215, 13.649], [5.647, 6.86, 16.094], [2.286, 6.421, 17.842], [7.875, 5.809, 14.316], [6.227, 6.948, 14.06], [8.385, 4.017, 14.359], [3.08, 2.281, 14.14], [2.455, 7.289, 14.722], [1.17, 6.109, 14.14], [0.422, 4.82, 15.243], [9.087, 7.026, 13.724], [8.19, 1.196, 19.356], [0.103, 1.691, 20.157], [5.633, 5.162, 12.299], [9.849, 5.358, 16.52], [7.273, 6.016, 16.194]]}, "structure_after_r2SCAN": {"cell_angstrom": [10.5, 10.5, 29.0], "elements": "Si Si Si O Si O Si O O O O Si Si Si Si O O Si O Si Si O O Si O Si O O Si O O Si O Si O Si Si O Si Si Si O O O O O O O O Si O O O O Si O O O O O O O O O O O O O O O O O O Hf Hf O O O O O O O O O Hf O O O O O O O O Hf O O O Hf O Hf O O Hf O Hf Hf Hf O O O Hf O O Hf Hf O O Hf O O Hf Hf O O O Hf Hf O O Hf Hf O Hf O O O O Hf Hf O O Hf O O O O Ga O O Mo O Mo Ga O Ga O O O Ga O Ga O O O Ga O O", "tags": "10111100011101110101110110100110100001000111000001010100100100000101011121111211211122212221211122121122112222222211222211212111121121211212122111111111111111111111111", "positions_angstrom": [[3.538, 9.243, 12.286], [4.583, 10.281, 6.181], [4.302, 7.134, 10.557], [0.831, 1.442, 11.089], [8.964, 10.332, 13.686], [8.311, 3.903, 10.155], [7.96, 3.932, 8.567], [3.571, 0.845, 5.423], [2.392, 4.998, 7.685], [8.878, 1.32, 14.393], [5.666, 6.947, 9.693], [6.24, 8.685, 13.908], [2.43, 1.911, 5.94], [2.401, 1.281, 11.131], [4.666, 2.927, 10.56], [2.937, 0.592, 9.788], [4.439, 0.126, 7.784], [9.392, 2.8, 13.849], [9.932, 1.533, 7.44], [8.668, 5.198, 11.066], [9.742, 1.298, 11.278], [3.922, 8.706, 10.813], [4.771, 2.489, 8.962], [3.302, 5.411, 16.739], [5.338, 4.326, 10.737], [3.667, 1.329, 8.586], [3.059, 6.439, 9.817], [2.744, 3.464, 5.512], [8.448, 7.494, 6.738], [7.496, 9.634, 13.587], [2.955, 0.268, 12.285], [3.612, 7.319, 6.468], [2.288, 8.557, 15.919], [7.721, 10.218, 6.0], [0.664, 5.128, 5.82], [2.115, 6.365, 8.517], [6.062, 6.389, 8.207], [9.332, 2.572, 12.218], [2.249, 4.91, 6.06], [8.604, 1.15, 8.293], [9.87, 1.815, 5.836], [3.112, 2.761, 11.097], [10.415, 8.069, 10.724], [8.564, 6.417, 9.99], [9.361, 3.34, 5.498], [0.924, 1.578, 5.371], [7.606, 2.42, 8.108], [9.434, 7.773, 8.016], [8.337, 8.736, 5.698], [9.889, 7.21, 9.453], [4.711, 6.505, 7.347], [0.438, 3.136, 14.407], [7.852, 10.403, 7.612], [9.445, 10.48, 12.159], [9.651, 4.77, 6.242], [9.295, 4.494, 7.815], [0.622, 6.242, 9.064], [6.132, 10.405, 5.654], [3.072, 6.178, 5.412], [7.547, 5.378, 12.25], [4.128, 8.732, 5.882], [7.008, 7.414, 7.432], [8.808, 6.131, 5.908], [6.715, 4.896, 8.196], [2.352, 7.602, 7.478], [10.054, 9.427, 14.448], [8.712, 0.802, 5.256], [2.386, 8.295, 12.978], [2.51, 1.845, 7.567], [9.008, 1.05, 9.86], [4.471, 6.534, 12.051], [10.138, 5.355, 11.744], [9.041, 1.852, 23.434], [3.994, 3.658, 19.272], [8.742, 9.917, 18.72], [4.525, 10.122, 17.315], [3.059, 1.275, 19.166], [9.011, 3.603, 21.479], [1.447, 0.619, 15.527], [5.501, 4.011, 13.692], [1.356, 8.838, 23.507], [4.399, 4.506, 17.459], [7.163, 5.245, 18.724], [10.442, 5.665, 19.436], [5.165, 5.341, 21.963], [9.044, 8.845, 23.443], [9.008, 10.592, 21.487], [4.015, 6.362, 15.481], [6.285, 3.594, 21.667], [3.795, 1.845, 23.445], [9.014, 7.103, 21.478], [2.503, 8.94, 18.856], [1.041, 7.097, 21.678], [0.322, 3.552, 18.942], [10.726, 10.545, 17.905], [4.945, 5.325, 19.91], [3.796, 8.836, 23.434], [7.755, 7.094, 23.06], [10.557, 8.956, 19.88], [10.421, 5.349, 21.965], [5.48, 2.105, 19.679], [8.493, 9.975, 16.724], [7.749, 3.598, 23.06], [3.762, 7.074, 21.485], [6.168, 6.953, 19.314], [1.069, 7.314, 19.009], [10.421, 8.844, 21.976], [3.755, 10.598, 21.489], [3.756, 3.585, 21.48], [3.794, 5.332, 23.44], [10.422, 1.846, 21.972], [1.354, 1.847, 23.502], [1.352, 5.346, 23.497], [7.752, 10.596, 23.068], [4.794, 10.611, 19.244], [2.294, 4.436, 15.887], [1.033, 3.596, 21.681], [2.506, 10.592, 23.077], [6.606, 8.842, 23.491], [1.034, 10.594, 21.694], [7.391, 2.887, 18.637], [1.449, 0.184, 19.492], [6.6, 5.345, 23.489], [3.47, 2.072, 16.652], [9.042, 5.353, 23.43], [0.233, 7.093, 12.479], [0.355, 9.441, 16.238], [5.754, 1.251, 14.642], [6.704, 10.278, 18.522], [2.504, 7.088, 23.07], [6.545, 0.159, 16.577], [9.063, 3.881, 18.043], [5.164, 1.846, 21.969], [5.181, 8.744, 19.911], [6.602, 1.851, 23.492], [2.168, 4.192, 19.066], [6.703, 2.094, 17.03], [5.172, 8.84, 21.967], [8.805, 5.983, 17.73], [6.28, 10.595, 21.683], [5.978, 8.86, 15.514], [2.505, 3.592, 23.068], [6.287, 7.09, 21.669], [7.943, 7.778, 18.719], [5.348, 1.942, 11.794], [10.432, 7.842, 17.511], [3.564, 8.459, 17.375], [4.898, 9.223, 13.182], [0.885, 2.636, 17.2], [2.001, 2.266, 15.855], [5.142, 7.369, 17.61], [4.925, 2.33, 13.571], [5.86, 6.967, 15.927], [2.547, 6.546, 17.668], [8.052, 5.848, 14.215], [6.389, 7.046, 13.901], [8.544, 4.06, 14.33], [3.24, 2.405, 14.046], [2.676, 7.352, 14.548], [1.388, 6.171, 13.967], [0.648, 4.885, 15.073], [9.236, 7.085, 13.622], [8.499, 1.399, 19.129], [0.415, 1.849, 19.935], [5.725, 5.275, 12.244], [10.112, 5.552, 16.314], [7.489, 6.14, 16.047]]}, "run_times": ["melt and quench of 2 cells with the learned potential PET-MAD, 64 runs (167 atoms): 2,276 to 6,122 s each on 4 vCPUs (AMD EPYC, Intel Xeon).", "r²SCAN relaxation, 128 runs (167 atoms): 87 to 890 s each on 16 vCPUs (AMD EPYC, Intel Xeon).", "HSE06 single point, 4 runs (167 atoms): 673 to 1,024 s each on 16 vCPUs (AMD EPYC, Intel Xeon)."]}